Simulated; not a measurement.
{"formula": "BaMo0.75Nb0.25O3", "space_group": "P4/mmm", "property": "random alloy", "of": {"alloy": "BaMo1-xNbxO3", "x": 0.25}, "method": {"name": "r²SCAN+U (U = 2.7 eV on Mo) on a special quasirandom cell of 80 atoms, at 0 K and without the entropy of mixing; the gap is HSE06's without spin–orbit coupling, from that cell's highest filled level to its lowest empty one", "program": "The DFT code, and icet 4.0 for the arrangement", "known_error": "In our one test on a magnet of a 4d or 5d metal HSE06's gap was about 2 eV wider than the measured one, and in 44 magnetic insulators of 3d metals it missed by 0.7 eV on average."}, "notes": ["The gap is that of one small arrangement, whose outermost levels may lie on a few atoms, so it can differ in a larger cell.", "In our tests two codes' mixing energies differed by up to 1.3 meV per atom, which here would be 0.03 eV in the interaction parameter.", "HSE06 can hold up the moments of an open d shell, and open a false gap in a compound that is really a metal, or make a real gap far too wide.", "r²SCAN+U can choose the wrong magnetic order for an end member, or give one to a crystal that really has none.", "The cell holds only 4 Nb atoms, so it is a rough stand-in for a random alloy.", "The distances are means over each shared site's 6 nearest atoms.", "The formation energy is relative to bcc Ba, Mo's fitted energy, bcc Nb and O₂'s fitted energy.", "Our list of phases has no other structure of this formula, so none was compared."], "values": {"band_gap_eV": 0.53, "mixing_energy_meV_per_atom": -57.2, "interaction_parameter_eV_per_shared_site": -1.525, "formation_energy_eV_per_atom": -2.825, "net_spin_moment_μB_per_atom": null, "mean_sizes_of_spin_moments_in_atomic_spheres_μB": {"Mo": 1.2}, "density_g_per_cm3": 6.75, "volume_Å3_per_atom": 13.8, "volume_above_vegards_law_percent": 1.3, "mean_nearest_neighbour_distances_Å": {"Mo–O": 2.07, "Nb–O": 2.0}}, "structure": {"cell": {"a": 4.112, "c": 4.079}, "sites": [["Ba", "1a", 0, 0, 0], [{"Mo": 0.75, "Nb": 0.25}, "1d", 0.5, 0.5, 0.5], ["O", "1c", 0.5, 0.5, 0], ["O", "2e", 0, 0.5, 0.5]], "relaxed_in": "r²SCAN+U", "starting_structure": "one between the relaxed BaMoO3 and BaNbO3, both begun in the structure of BaMoO3, which is a calculated one from the Materials Project"}, "ground_state": {"method": "r²SCAN+U", "program": "dft", "energy_above_hull_meV_per_atom": 15}, "notes_on_the_results": {"notes": ["By a learned potential, BaMoO3 would distort in this structure and gain 3 meV per atom. Its energy and volume leave that out, while the alloy's cell was free to distort, so the mixing energy may be too low, and the departure from Vegard's law may be the distortion's.", "Among measured and predicted phases the hull is of Ba2NbMoO6 (Fm-3m) and BaMoO3 (P4/mmm), and lies 72 meV per atom below the end members in this structure, from which the mixing energy is taken.", "The cell's spins were started in the antiferromagnetic order that was found for BaMoO3, with its ions' orbitals filled as in the end members. No other start was tried, so a lower state may exist, and a real alloy's spins may be disordered. The mixing energy is taken from each end member's own lowest state, which for BaNbO3 has no moments.", "The structure is the supercell's average, in BaMoO3's symmetry, and the atoms lie up to 0.13 Å from its sites. A learned potential took the relaxation's first steps, and DFT finished it.", "The cell's net moment of 0.03 μB per atom doesn't count as a value, since it may depend on this one arrangement, and on how its spins were started."]}, "run_times": {"this_property": ["r²SCAN+U single point, 50 runs: from 2 s (5 atoms, 500 k-points, light settings) to 3.6 min (10 atoms, 64 k-points, spin-polarised) on 4 vCPUs, summing to 23 min.", "r²SCAN+U single point, 2 runs (20 atoms, 128 k-points, spin-polarised, light settings): 13 to 80 s each on 16 vCPUs (Intel Xeon).", "r²SCAN+U single point (80 atoms, 108 k-points, spin-polarised): 68 min on 32 vCPUs (Intel Xeon).", "r²SCAN+U search for the lowest filling of the orbitals, 6 runs (spin-polarised, light settings): from 5 s to 82 s (both of those: 10 atoms, 16 k-points) on 4 vCPUs, summing to 4.5 min.", "r²SCAN+U relaxation, 2 runs (5 atoms, spin-polarised): 25 s (9×9×9 k-mesh, 5 steps) and 45 s (588 k-points, 6 steps) on 4 vCPUs.", "r²SCAN+U relaxation, 9 runs (10 atoms, spin-polarised): from 26 s (648 k-points, 4 steps) to 4.1 min (300 k-points, 11 steps) on 16 vCPUs, summing to 17 min.", "r²SCAN+U relaxation (80 atoms, 60 k-points, spin-polarised, 6 steps): 7.4 h on 32 vCPUs (Intel Xeon).", "r²SCAN+U single point with band energies (10 atoms, 648 k-points, bands at 165 k-points, spin-polarised): 17 s on 16 vCPUs (AMD EPYC).", "r²SCAN+U single point with band energies, 3 runs (80 atoms, 108 k-points, spin-polarised): from 77 min (bands at 74 k-points) to 93 min (bands at 30 k-points) on 32 vCPUs, summing to 4.3 h.", "The learned potential PET-MAD, first guess at the structure, which DFT may not use (10 atoms): 9 s on 4 vCPUs (AMD EPYC).", "r²SCAN single point, 12 runs: from 3 s (10 atoms, 180 k-points, light settings) to 29 s (10 atoms, 180 k-points, spin-polarised, light settings) on 4 vCPUs (AMD EPYC), summing to 2.2 min.", "r²SCAN single point, 2 runs (20 atoms, spin-polarised, light settings): 17 s (90 k-points) and 22 s (96 k-points) on 16 vCPUs.", "r²SCAN relaxation, 2 runs (10 atoms, 5 steps): 13 s (300 k-points) and 25 s (648 k-points) on 16 vCPUs.", "r²SCAN single point with band energies (5 atoms, 1,296 k-points, bands at 283 k-points): 10 s on 4 vCPUs (AMD EPYC).", "The learned potential PET-OMat, relaxations of the shaken end members, with the choice of their supercell (80 atoms): 29 s on 4 vCPUs (Intel Xeon).", "icet and the learned potential PET-OMat, search for a special quasirandom structure, and its relaxation to start DFT from (80 atoms): 20 s on 4 vCPUs (Intel Xeon).", "r²SCAN+U relaxation, with its SCF unconverged, 2 runs (80 atoms, 60 k-points, spin-polarised): 36 to 48 min each on 32 vCPUs (AMD EPYC).", "r²SCAN+U relaxation, unconverged, 2 runs (80 atoms, 60 k-points, spin-polarised, 6 steps): 86 min to 9.3 h each on 32 vCPUs.", "HSE06 single point with band energies, 2 runs (80 atoms, 4 k-points, bands at 3 k-points, spin-polarised): 25 to 41 min each on 32 vCPUs (AMD EPYC).", "PBEsol+U single point, 2 runs (80 atoms, 4 k-points, spin-polarised): 65 to 94 s each on 16 vCPUs (AMD EPYC).", "PBEsol+U search for the lowest filling of the orbitals (80 atoms, 4 k-points, spin-polarised, light settings): 8.3 min on 16 vCPUs (AMD EPYC).", "Together these used 842 vCPU-hours.", "Its runs, timed or not, include those on its pure end members."]}}